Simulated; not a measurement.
{"formula": "AgMoF6", "space_group": "P-1", "property": "magnetic ordering temperature, exchange couplings and magnons", "method": {"name": "r²SCAN+U (U = 2.7 eV on Mo) fit to collinear orders' energies, with a classical Monte Carlo", "program": "The DFT code and UppASD 6.0.2", "known_error": "On oxides and fluorides with a U it was mostly too low, and came within a quarter of the measured ordering temperature for 7 of 9 in our first test but only 1 of 11 in a second, where it gave 0.1 to 2 times the measured one, and it was far too high for a ferromagnetic iodide."}, "notes": ["These values belong to the calculated collinear order, which may well not be the real one, and another order would have others.", "The couplings are from the energies of collinear orders, with the relaxed crystal held. 20 runs were made, in cells of up to 32 atoms. The k-meshes have 24 to 60 points.", "The model leaves out anisotropy, which can hold a collinear order against a small gain.", "The Curie–Weiss temperature is much rougher than an ordering temperature, and can have the wrong sign where couplings compete.", "A coupling's neighbours are the number of such pairs that an atom of its first site has, on average.", "With the same couplings, quantum spins S would have mean-field and Curie–Weiss temperatures (S + 1)/S times as large as these classical ones.", "With a U the couplings and magnons may still be too strong. Classical spins order too low, which can hide that in the temperature.", "The remaining notes are on the crystal's structure and ground state.", "The gap in r²SCAN+U may be too narrow, but a U on Mo or W can also open a gap in a crystal that is really a metal.", "r²SCAN+U can choose the wrong magnetic order, or give one to a crystal that really has none.", "A U can give moments to a compound with one d electron that really has none, as it does the metal SrVO₃, and VO₂, whose ions really pair."], "caution": "Some of these results are doubtful; see the notes after them.", "structure": {"cell": {"a": 5.108, "b": 5.257, "c": 6.091, "alpha": 116.05, "beta": 90.23, "gamma": 118.69}, "sites": [["Ag", "1a", 0, 0, 0], ["Mo", "1f", 0.5, 0, 0.5], ["F", "2i", 0.122, 0.8403, 0.2884], ["F", "2i", 0.287, 0.8503, 0.7178], ["F", "2i", 0.4366, 0.5746, 0.2909]], "relaxed_in": "r²SCAN+U (U = 2.7 eV on Mo)", "starting_structure": "a guess, made by putting other elements into another crystal's structure, and relaxing or resizing it with learned potentials"}, "values": {"curie_temperature_K": null, "mean_field_temperature_K": null, "curie_weiss_temperature_K": -0.26, "model_keeps_the_order": false, "magnon_bandwidth_meV": null, "mean_spins_with_what_they_induce_μB": {"Mo": 1.0}, "chief_couplings": [{"pair": "Mo–Mo", "distance_Å": 5.11, "neighbours": 2, "J_meV": -0.05}, {"pair": "Mo–Mo", "distance_Å": 5.26, "neighbours": 2, "J_meV": 0.01}, {"pair": "Mo–Mo", "distance_Å": 5.29, "neighbours": 2, "J_meV": -0.05}, {"pair": "Mo–Mo", "distance_Å": 6.05, "neighbours": 4, "J_meV": 0.04}, {"pair": "Mo–Mo", "distance_Å": 6.09, "neighbours": 2, "J_meV": -0.05}, {"pair": "Mo–Mo", "distance_Å": 7.93, "neighbours": 2, "J_meV": 0.02}]}, "ground_state": {"method": "r²SCAN+U", "program": "dft", "energy_above_hull_meV_per_atom": 0, "magnetic_order": "ferromagnetic", "kind_of_order_is_decided_in_this_method": false}, "notes_on_the_results": {"notes": ["They are fitted to E = −Σ J e·e over pairs of unit vectors, so a positive J favours parallel spins. There are 7 couplings, out to 7.9 Å, which take in those of longer bonds. The fit misses the energies by 0.00 meV per spin, where those energies span 0.32 meV per spin. One of the orders lies 0.19 meV per spin below the calculated order.", "All of one atom's couplings add up to: Mo −0.07 meV.", "Cooled in UppASD, the model ends in a spiral with a period of about 9.2 Å, 0.21 meV per spin below this order. In that state the Mo–Mo pairs at 5.11 Å that are parallel in this order have a mean cosine of −0.65, and the Mo–Mo pairs at 5.29 Å that are parallel in this order have a mean cosine of −0.96.", "In a classical Monte Carlo (UppASD) the cooled state orders at 0.90 K, against 1.3 K in mean field. Since that state isn't the collinear order that was calculated, neither of its temperatures is given as a value.", "The remaining notes are on the crystal's structure and ground state.", "The magnetic order is undecided, since the lowest states are too close to rank with confidence.", "The gap depends on the order: in r²SCAN+U and on the same k-points, another state, with opposed spins and no net moment, has a gap that is 0.24 eV wider."]}, "run_times": {"this_property": ["r²SCAN+U single point, 18 runs (spin-polarised): from 10 s (16 atoms, 48 k-points) to 21 s (32 atoms, 3×3×3 k-mesh) on 16 vCPUs (AMD EPYC), summing to 4.1 min.", "r²SCAN+U single point, 2 runs (16 atoms, 36 k-points, spin-polarised): 25 to 26 s each on 4 vCPUs (AMD EPYC).", "UppASD, classical Heisenberg Monte Carlo temperature scan with the model's ground state (1 spin and 7 couplings per cell, supercells of some thousands of spins): 61 s on 16 vCPUs (AMD EPYC).", "Together these used 85 vCPU-minutes."]}}